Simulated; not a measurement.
{"formula": "Pd2ZrO6", "space_group": "P-31m", "property": "spin–orbit splittings at the band edges", "method": {"name": "r²SCAN with spin–orbit coupling", "program": "dft", "known_error": "In our tests on 11 semiconductors with no atom heavier than tellurium, r²SCAN's split-off energies were typically 5% under the measured ones (in Carrier and Wei, arXiv:cond-mat/0403409), while its gaps are usually too narrow, and its spin splittings have had only one test against measurement (Sakano et al., arXiv:1205.3005)."}, "notes": ["The bands, and so the gap, were made self-consistent with spin–orbit coupling, with no atom moved.", "The crystal has an inversion, which with time reversal keeps every level twofold, so no band's spins are split.", "The remaining notes are on the crystal's structure and ground state.", "In our tests on compounds of Rh, Ir, Pd, Pt or Au with oxygen or a halogen, the gap in r²SCAN was typically 30 to 50% narrower than HSE06's, which may itself be too wide."], "values": {"r²SCAN_gap_without_the_coupling_eV": 1.53, "r²SCAN_gap_with_the_coupling_eV": 1.53, "valence_top_at": "M", "conduction_bottom_at": "M", "valence_spin_splitting_meV": 0, "valence_spin_splitting_coefficient_α_eV_Å": 0, "conduction_spin_splitting_meV": 0, "conduction_spin_splitting_coefficient_α_eV_Å": 0}, "structure": {"cell": {"a": 5.092, "c": 4.53}, "sites": [["Pd", "2c", "1/3", "2/3", 0], ["Zr", "1b", 0, 0, 0.5], ["O", "6k", 0.3426, 0, 0.2369]], "relaxed_in": "r²SCAN", "starting_structure": "a calculated one from the Alexandria database"}, "ground_state": {"method": "r²SCAN", "program": "dft", "energy_above_hull_meV_per_atom": 53, "magnetic_order": "none"}, "notes_on_the_results": {"notes": ["Without the coupling, neither edge is a threefold level that lies clear of the other bands, so no split-off energy is given."]}, "run_times": {"this_property": ["r²SCAN+SOC single point with band energies (9 atoms, 96 k-points, with a search for the band edges over many further k-points): 7 s on 16 vCPUs (AMD EPYC)."]}}